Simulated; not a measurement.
{"formula": "PdCu2Zn6", "space_group": "P-62m", "property": "orbital make-up of the electronic states", "method": {"name": "r²SCAN, with Löwdin's projections of the states", "program": "our DFT code", "known_error": "In our tests on 61 crystals, our DFT code and VASP agreed within 0.05 eV on a centre and 1 point on a share nine times in ten, but another choice of orbitals often changes a share by 10 to 60% of itself, and typically moves a centre by 0.1 eV, or by 0.3 for an early metal's d and 0.7 for a metal's p."}, "notes": ["Our DFT code projects the states on free atoms' orbitals, made orthogonal by Löwdin's method, and our own script averages over energy, so counts and shares are approximate.", "A shell's centre is the mean energy of the middle 80% of its filled states, over all its element's atoms, and its marks are the means around their 10% and 90% points. Its count includes its share of the bonds, so a formally empty shell has one too.", "In our tests against measurement (in arXiv:1505.05245 and arXiv:2007.11150), r²SCAN put the d states of Zn and Cd 1.6 to 3.2 eV too high.", "Energies are from the Fermi level, and states are counted down to −12 eV, or −17 for Zn 3d. A shell may have gaps between its marks, so its centre is a mean and needn't be a level. Weight in a distant band can pull a mark far out, and the centre too.", "Densities of states are of both spins, and are converged to about 5%, except beside narrow peaks and in dips. Those at the Fermi level are averaged over about 0.1 eV, so beside a steep edge they take in its tail."], "caution": "Some of these results are doubtful; see the notes after them.", "structure": {"cell": {"a": 7.252, "c": 2.661}, "sites": [["Pd", "1a", 0, 0, 0], ["Cu", "2d", "1/3", "2/3", 0.5], ["Zn", "3f", 0.3669, 0, 0], ["Zn", "3g", 0.6901, 0, 0.5]], "relaxed_in": "r²SCAN", "starting_structure": "a calculated one from the Alexandria database"}, "values": {"filled_shells": {"Pd 4d": {"electrons_per_atom": 9.6, "centre_eV": -3.51, "lower_mark_eV": -5.7, "upper_mark_eV": -1.9}, "Cu 3d": {"electrons_per_atom": 9.8, "centre_eV": -3.39, "lower_mark_eV": -4.4, "upper_mark_eV": -2.6}, "Zn 3d": {"electrons_per_atom": 10.0, "centre_eV": -7.81, "lower_mark_eV": -8.4, "upper_mark_eV": -7.2}}, "states_at_the_fermi_level_per_eV_per_atom": 0.29, "mean_states_per_eV_per_atom_in_ranges_from_the_fermi_level": {"−1.5 to 0 eV": 0.29, "−0.3 to 0 eV": 0.3, "0 to 0.3 eV": 0.26, "0 to 1.5 eV": 0.21}, "shares_at_the_fermi_level_percent": {"Pd 4d": 10, "Cu 3d": 6, "Zn 3d": 2, "the rest": 82}, "states_at_the_fermi_level_per_eV_per_atom_of_its_element": {"Pd 4d": 0.26, "Cu 3d": 0.084, "Zn 3d": 0.007}}, "ground_state": {"method": "r²SCAN", "program": "our DFT code", "energy_above_hull_meV_per_atom": 82, "magnetic_order": "none"}, "notes_on_the_results": {"notes": ["Within 1.5 eV of the Fermi level the density of states, per eV and atom and averaged over about 0.1 eV, is highest (0.37) at −1.40 eV. Within 1.5 eV of the Fermi level it is lowest (0.11) at +1.40 eV.", "The rest of the states lies in shells that aren't named, such as most elements' outer s, or in no orbital, as between the atoms. At the Fermi level it is so large that the named shells are a poor description. Most metals' empty p shells aren't projected on, so their neighbours' counts and shares take in part of that weight."]}, "run_times": {"this_property": ["Our DFT code, r²SCAN single point with density of states (9 atoms, 468 k-points, 3,025-point k-mesh for the density of states): 28 s on 16 vCPUs (Intel Xeon)."]}}